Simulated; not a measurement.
{"formula": "ScZrGe2", "space_group": "Amm2", "property": "orbital make-up of the electronic states", "method": {"name": "r²SCAN, with Löwdin's projections of the states", "program": "our DFT code", "known_error": "In our tests on 61 crystals, our DFT code and VASP agreed within 0.05 eV on a centre and 1 point on a share nine times in ten, but another choice of orbitals often changes a share by 10 to 60% of itself, and typically moves a centre by 0.1 eV, or by 0.3 for an early metal's d and 0.7 for a metal's p."}, "notes": ["Our DFT code projects the states on free atoms' orbitals, made orthogonal by Löwdin's method, and our own script averages over energy, so counts and shares are approximate.", "A shell's centre is the mean energy of the middle 80% of its filled states, over all its element's atoms, and its marks are the means around their 10% and 90% points. Its count includes its share of the bonds, so a formally empty shell has one too.", "Energies are from the Fermi level, and states are counted down to −17 eV. A shell may have gaps between its marks, so its centre is a mean and needn't be a level. Weight in a distant band can pull a mark far out, and the centre too.", "Densities of states are of both spins, and are converged to about 5%, except beside narrow peaks and in dips. Those at the Fermi level are averaged over about 0.1 eV, so beside a steep edge they take in its tail.", "The rest of the states lies in shells that aren't named, such as most elements' outer s, or in no orbital, as between the atoms. Most metals' empty p shells aren't projected on, so their neighbours' counts and shares take in part of that weight.", "The d shell of Sc is wide enough to take in part of the neighbours' states, so its weight in the filled states and at the Fermi level can be too high."], "values": {"filled_shells": {"Sc 3d": {"electrons_per_atom": 2.0, "centre_eV": -1.93, "lower_mark_eV": -6.3, "upper_mark_eV": -0.4}, "Zr 4d": {"electrons_per_atom": 3.2, "centre_eV": -2.25, "lower_mark_eV": -6.6, "upper_mark_eV": -0.5}, "Ge 4s": {"electrons_per_atom": 1.3, "centre_eV": -9.21, "lower_mark_eV": -11.3, "upper_mark_eV": -5.9}, "Ge 4p": {"electrons_per_atom": 3.0, "centre_eV": -3.27, "lower_mark_eV": -6.6, "upper_mark_eV": -1.4}}, "states_at_the_fermi_level_per_eV_per_atom": 0.35, "mean_states_per_eV_per_atom_in_ranges_from_the_fermi_level": {"−1.5 to 0 eV": 0.52, "−0.3 to 0 eV": 0.35, "0 to 0.3 eV": 0.34, "0 to 1.5 eV": 0.5}, "shares_at_the_fermi_level_percent": {"Zr 4d": 44, "Sc 3d": 39, "Ge 4p": 12, "Ge 4s": 1, "the rest": 5}, "states_at_the_fermi_level_per_eV_per_atom_of_its_element": {"Sc 3d": 0.54, "Zr 4d": 0.61, "Ge 4s": 0.005, "Ge 4p": 0.083}}, "structure": {"cell": {"a": 3.841, "b": 3.893, "c": 10.113}, "sites": [["Sc", "2a", 0, 0, 0], ["Zr", "2b", 0.5, 0, 0.2744], ["Ge", "2a", 0, 0, 0.7303], ["Ge", "2b", 0.5, 0, 0.5476]], "relaxed_in": "r²SCAN", "starting_structure": "a calculated one from the Alexandria database"}, "ground_state": {"method": "r²SCAN", "program": "our DFT code", "energy_above_hull_meV_per_atom": 3, "magnetic_order": "none"}, "notes_on_the_results": {"notes": ["Within 1.5 eV of the Fermi level the density of states, per eV and atom and averaged over about 0.1 eV, is highest (0.73) at the upper end of that range. Within 1.5 eV of the Fermi level it is lowest (0.33) at +0.15 eV."]}, "run_times": {"this_property": ["Our DFT code, r²SCAN single point with density of states (4 atoms, 900 k-points, 5,508-point k-mesh for the density of states): 25 s on 16 vCPUs (AMD EPYC)."]}}